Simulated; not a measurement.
{"formula": "La3GaO6", "space_group": "Cmc2_1", "property": "phonon spectrum", "method": {"name": "harmonic phonons by finite displacements in r²SCAN", "program": "The DFT code for the forces and phonopy 4.13 for the interpolation, with our own scripts for the force constants and sums", "known_error": "In our tests of r²SCAN on insulators without moments, the highest optical frequency at Γ, without any longitudinal shift, was typically 1.3% from the measured one (91 crystals) and the entropy at 298 K 1.2% (62), with nine in ten within about 6 and 4%, but one soft polar mode was 30% too low."}, "notes": ["The force constants are from frozen waves at 6 distinct wavevectors, on a superlattice that is at least 11 Å across.", "The LO–TO splitting is from Born charges and ε∞ found by perturbation theory with r²SCAN.", "The optical frequencies at Γ are without the shift of the longitudinal modes.", "The sums over the modes are given whether or not the crystal survives to each temperature, and leave out anharmonicity and thermal expansion.", "An instability between the calculated wavevectors could be missed, as could a weak one to a uniform strain.", "The Debye temperature is that of a Debye spectrum with the same mean frequency, and can lie far from the usual one, which rests on the sound waves.", "The dispersion's lines are in the reciprocal axes of the conventional cell, and run from Γ up to the wave that doubles the primitive cell. A point with * is interpolated, which is least sure for the lowest branches, and can make a real mode imaginary. At ζ = 0 the longitudinal modes have their shift for that direction.", "Wavevectors q are in the reciprocal axes of the conventional cell. After ≡ comes the shortest equivalent one.", "The remaining notes are on the crystal's structure and ground state.", "The gap in r²SCAN is typically 20 to 30% too narrow, by our tests."], "structure": {"cell": {"a": 9.404, "b": 11.829, "c": 5.684}, "sites": [["La", "4a", 0, 0.1053, 0], ["La", "8b", 0.1937, 0.3929, 0.0375], ["Ga", "4a", 0, 0.3085, 0.5752], ["O", "4a", 0, 0.286, 0.2537], ["O", "4a", 0, 0.4547, 0.6992], ["O", "8b", 0.1516, 0.2402, 0.7365], ["O", "8b", 0.159, 0.0114, 0.2719]], "relaxed_in": "r²SCAN", "starting_structure": "a calculated one from the Materials Project"}, "values": {"has_imaginary_modes": false, "highest_frequency_cm-1": 646, "optical_frequencies_at_gamma_cm-1": [65, 95, 102, 106, 110, 111, 121, 125, 128, 131, 137, 141, 152, 154, 159, 164, 179, 185, 192, 192, 212, 218, 225, 229, 237, 267, 268, 268, 285, 286, 287, 295, 298, 299, 301, 302, 302, 326, 339, 344, 354, 357, 378, 381, 450, 482, 486, 505, 516, 538, 541, 547, 563, 581, 599, 623, 641], "highest_longitudinal_frequency_at_gamma_cm-1": 644, "frequencies_at_zone_boundary_cm-1": {"q = (1, 0, 0) ≡ (0, 1, 0)": [49, 60, 65, 84, 92, 97, 97, 105, 110, 117, 122, 122, 140, 148, 152, 154, 164, 167, 168, 178, 180, 181, 194, 200, 205, 206, 225, 244, 268, 272, 272, 274, 288, 290, 291, 306, 313, 318, 323, 324, 327, 332, 344, 357, 365, 388, 448, 455, 472, 494, 509, 522, 544, 563, 567, 577, 592, 593, 631, 646], "q = (1/2, 1/2, 0)": [55, 60, 61, 67, 86, 100, 105, 117, 119, 121, 122, 125, 129, 133, 140, 152, 158, 158, 177, 177, 183, 194, 200, 202, 215, 222, 230, 250, 263, 269, 276, 277, 287, 288, 296, 296, 303, 305, 321, 322, 337, 337, 347, 360, 363, 388, 451, 454, 477, 489, 509, 521, 537, 550, 565, 580, 598, 600, 634, 637], "q = (0, 0, 1/2)": [59, 59, 74, 74, 84, 84, 98, 98, 113, 113, 121, 121, 140, 140, 148, 148, 167, 167, 178, 178, 184, 184, 199, 199, 218, 218, 239, 239, 242, 242, 272, 272, 291, 291, 312, 312, 318, 318, 336, 336, 359, 359, 371, 371, 375, 375, 450, 450, 474, 474, 492, 492, 542, 542, 548, 548, 619, 619, 636, 636], "q = (1, 0, 1/2)": [67, 67, 83, 83, 94, 94, 108, 108, 109, 109, 128, 128, 147, 147, 150, 150, 164, 164, 168, 168, 188, 188, 196, 196, 200, 200, 239, 239, 256, 256, 284, 284, 299, 299, 315, 315, 319, 319, 332, 332, 350, 350, 369, 369, 371, 371, 458, 458, 462, 462, 490, 490, 548, 548, 562, 562, 607, 607, 636, 636], "q = (1/2, 1/2, 1/2)": [69, 69, 83, 83, 94, 94, 102, 102, 114, 114, 120, 120, 137, 137, 156, 156, 164, 164, 171, 171, 186, 186, 196, 196, 215, 215, 236, 236, 256, 256, 282, 282, 297, 297, 312, 312, 320, 320, 330, 330, 347, 347, 365, 365, 382, 382, 456, 456, 469, 469, 490, 490, 537, 537, 563, 563, 611, 611, 635, 635]}, "dispersion_cm-1": {"(ζ, 0, 0)": {"ζ = 0": [0, 0, 0, 65, 95, 102, 106, 110, 111, 121, 125, 128, 131, 137, 153, 154, 159, 164, 166, 179, 185, 193, 195, 212, 220, 225, 229, 237, 267, 268, 270, 286, 286, 295, 296, 298, 301, 302, 302, 326, 339, 341, 354, 357, 378, 381, 449, 455, 482, 486, 505, 516, 538, 541, 563, 581, 599, 616, 623, 641], "ζ = 1/2*": [40, 45, 80, 86, 86, 89, 94, 109, 118, 122, 124, 130, 132, 138, 149, 150, 160, 164, 165, 171, 181, 187, 204, 211, 212, 218, 234, 251, 262, 273, 277, 277, 283, 286, 290, 303, 304, 309, 313, 331, 340, 341, 345, 348, 363, 395, 451, 453, 474, 494, 507, 521, 536, 551, 564, 580, 595, 602, 636, 636], "ζ = 1": [49, 60, 65, 84, 92, 97, 97, 105, 110, 117, 122, 122, 140, 148, 152, 154, 164, 167, 168, 178, 180, 181, 194, 200, 205, 206, 225, 244, 268, 272, 272, 274, 288, 290, 291, 306, 313, 318, 323, 324, 327, 332, 344, 357, 365, 388, 448, 455, 472, 494, 509, 522, 544, 563, 567, 577, 592, 593, 631, 646]}, "(0, ζ, 0)": {"ζ = 0": [0, 0, 0, 65, 95, 102, 107, 110, 111, 121, 125, 128, 131, 137, 141, 154, 154, 159, 179, 185, 188, 192, 193, 212, 218, 225, 229, 237, 267, 268, 268, 285, 287, 295, 298, 298, 299, 301, 302, 326, 339, 344, 354, 357, 373, 378, 450, 457, 483, 486, 505, 516, 541, 547, 563, 581, 595, 615, 623, 642], "ζ = 1/2*": [32, 39, 63, 76, 91, 96, 101, 107, 108, 118, 120, 129, 133, 137, 142, 153, 165, 168, 174, 180, 183, 187, 198, 203, 214, 215, 230, 239, 265, 268, 273, 277, 287, 289, 295, 304, 307, 308, 311, 322, 336, 336, 349, 358, 370, 386, 448, 456, 476, 489, 508, 520, 547, 551, 566, 577, 594, 605, 628, 644], "ζ = 1": [49, 60, 65, 84, 92, 97, 97, 105, 110, 117, 122, 122, 140, 148, 152, 154, 164, 167, 168, 178, 180, 181, 194, 200, 205, 206, 225, 244, 268, 272, 272, 274, 288, 290, 291, 306, 313, 318, 323, 324, 327, 332, 344, 357, 365, 388, 448, 455, 472, 494, 509, 522, 544, 563, 567, 577, 592, 593, 631, 646]}, "(0, 0, ζ)": {"ζ = 0": [0, 0, 0, 65, 95, 102, 106, 110, 111, 121, 125, 128, 131, 137, 141, 153, 159, 164, 171, 180, 185, 192, 193, 215, 218, 225, 230, 237, 268, 268, 274, 285, 286, 287, 298, 299, 299, 301, 302, 326, 332, 344, 345, 357, 378, 381, 450, 481, 482, 486, 505, 516, 538, 545, 547, 563, 599, 621, 641, 644], "ζ = 1/4*": [36, 40, 67, 85, 86, 97, 98, 99, 111, 114, 119, 123, 127, 139, 140, 148, 166, 167, 170, 186, 192, 195, 201, 209, 209, 214, 232, 237, 257, 259, 273, 282, 286, 297, 298, 306, 309, 311, 323, 330, 340, 351, 360, 365, 375, 376, 445, 475, 476, 481, 496, 506, 540, 544, 546, 557, 607, 622, 639, 640], "ζ = 1/2": [59, 59, 74, 74, 84, 84, 98, 98, 113, 113, 121, 121, 140, 140, 148, 148, 167, 167, 178, 178, 184, 184, 199, 199, 218, 218, 239, 239, 242, 242, 272, 272, 291, 291, 312, 312, 318, 318, 336, 336, 359, 359, 371, 371, 375, 375, 450, 450, 474, 474, 492, 492, 542, 542, 548, 548, 619, 619, 636, 636]}}, "density_of_states": {"bin_width_cm-1": 40, "percent_of_modes": [0, 5, 11, 11, 11, 7, 6, 13, 8, 5, 0, 6, 4, 4, 3, 6, 0]}, "mean_frequency_cm-1": 289, "mean_frequency_by_element_cm-1": {"La": 139, "Ga": 244, "O": 371}, "debye_temperature_of_the_mean_frequency_K": 554, "widest_gap_cm-1": 48, "branch_groups": [{"branches": 46, "range_cm-1": [0, 395], "kinetic_energy_percent": {"O": 50, "La": 39, "Ga": 11}}, {"branches": 6, "range_cm-1": [443, 522], "kinetic_energy_percent": {"O": 95}}, {"branches": 4, "range_cm-1": [536, 581], "kinetic_energy_percent": {"O": 87, "Ga": 12}}, {"branches": 4, "range_cm-1": [592, 646], "kinetic_energy_percent": {"O": 92}}], "zero_point_energy_meV_per_atom": 53.7, "vibrational_free_energy_meV_per_atom": {"50 K": 53, "100 K": 51, "200 K": 39, "298 K": 19, "600 K": -82, "1000 K": -273}, "vibrational_entropy_J_per_K_mol_atoms": {"50 K": 1.8, "100 K": 6.5, "200 K": 16.1, "298 K": 23.7, "600 K": 39.4, "1000 K": 51.8}, "isochoric_heat_capacity_J_per_K_mol_atoms": {"50 K": 4.0, "100 K": 10.0, "200 K": 17.4, "298 K": 20.7, "600 K": 23.7, "1000 K": 24.5}, "isochoric_specific_heat_at_298_K_J_per_g_K": 0.355, "mean_on_site_force_constant_N_per_m": {"La": 199, "Ga": 343, "O": 149}, "rms_displacement_along_one_axis_at_298_K_Å": {"La": 0.073, "Ga": 0.073, "O": 0.089}, "rms_displacement_along_one_axis_at_0_K_Å": {"La": 0.033, "Ga": 0.038, "O": 0.059}, "rms_displacement_by_axis_at_298_K_Å": {"La": {"a": 0.074, "b": 0.074, "c": 0.072}, "Ga": {"a": 0.08, "b": 0.073, "c": 0.064}, "O": {"a": 0.094, "b": 0.088, "c": 0.085}}}, "ground_state": {"method": "r²SCAN", "program": "dft", "energy_above_hull_meV_per_atom": 0, "magnetic_order": "none"}, "notes_on_the_results": {"notes": ["The zone's boundary is listed only where a wave doubles the cell. The softest mode there has 79% of its kinetic energy on La and 11% on Ga. La moves furthest."]}, "run_times": {"this_property": ["r²SCAN single point (20 atoms, 48 k-points): 34 s on 4 vCPUs (AMD EPYC).", "r²SCAN single point, 145 runs: from 11 s (20 atoms, 48 k-points) to 35 s (40 atoms, 24 k-points) on 16 vCPUs (AMD EPYC), summing to 59 min.", "r²SCAN DFPT permittivity and Born charges with their ground state (20 atoms, 32 k-points, further k-points of its own for the field's response): 18 s on 16 vCPUs (AMD EPYC).", "phonopy, phonon spectrum and thermal properties from given force constants (20 atoms): 7 s on 4 vCPUs (Intel Xeon).", "phonopy, phonon density of states from given force constants (20 atoms): 2 s on 4 vCPUs (Intel Xeon).", "phonopy, phonon dispersion from given force constants (20 atoms): 1 s on 4 vCPUs (Intel Xeon).", "Together these used 16 vCPU-hours."]}}